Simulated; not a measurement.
{"material": "amorphous SiO₂/largely crystalline HfO₂ with an oxide layer of 75% Ti and 25% Te", "family": "dipole layers between amorphous silica and largely crystalline hafnia", "design": {"dopant": "Ti", "codopant": "Te", "share": 25}, "added_cations_1e14_per_cm2": {"Te": 1.81, "Ti": 5.44}, "method": "Learned potentials made this structure. NEP89 quenched the two films, and PET-MAD relaxed them, and then, with every mass set to 25 u, melted the middle of the stack at 5000 K, held it at 3200 K for 4.5 ps, cooled it to 1400 K in 9 ps and then to 100 K, and relaxed it. r²SCAN at 500 eV (PAW, Γ point, dipole correction) then relaxed it for up to 12 steps, towards 0.12 eV/Å. Atoms tagged 0 stayed where the potentials put them, and those tagged 2 moved as one body. The undoped stacks' and crystalline oxides' values were calculated beforehand in the DFT code, with the same PAW files. A threshold shift is the vacuum step of a blank, which is the same stack with a layer of HfO₂, less this stack's.", "check_against_measurements": "This method missed its check: for six elements, differences between mean shifts were 0.32 V off, where 0.25 was allowed and predicting no change gives 0.44. That supports a large change's direction, and not its size. The other quantities are unchecked. No measured shift was compared for Te. Measured with Ti alone, in other stacks: about +0.25 V for 1 nm of its oxide (Maeng et al., Applied Physics Letters 96, 082905, 2010).", "limits": "There is no silicon channel, gate metal or fixed charge, and the layer was put at the interface by hand. The potentials have no explicit long-range electrostatics. PET-MAD's energies favour large dipoles more than r²SCAN's do, so it probably exaggerates differences between layers. The slab's free faces can set its gap. The melt's height is fixed by an assumed volume for each oxide, which the added thickness mostly repeats.", "note": "This is one small glass. Its step scatters from glass to glass by 0.6 to 1.2 V, depending on the layer, so only the mean of many is a prediction. A state's shares are as the DFT code divides it among the atoms, and another division would give other shares.", "zero_of_the_shifts": "The blank only adds HfO₂ to HfO₂, which should shift nothing, yet its vacuum step lies 0.26 ± 0.05 V from that of the stack with no layer, for an unknown cause. So the zero of these shifts is unsure by about that much, and those from the blank were mostly more negative than the measured ones.", "threshold_shift_of_all_cells_V": {"mean": -0.373, "standard_error": 0.063, "cells": 126, "mean_from_the_stack_with_no_layer": -0.104}, "r2SCAN": {"vacuum_step_hafnia_less_silica_eV": -1.184, "slab_gap_eV": 3.157, "highest_filled_state_shares": {"O": 0.81, "Si": 0.04, "Hf": 0.0, "Te": 0.14, "Ti": 0.0}, "lowest_empty_state_shares": {"O": 0.2, "Si": 0.0, "Hf": 0.04, "Te": 0.0, "Ti": 0.75}, "threshold_shift_V": 0.45, "largest_force_left_eV_per_angstrom": 0.06, "dopants": {"Te": {"effective_coordination_number": 3.14, "oxygen_bond_angstrom": 1.903, "share_of_its_oxygens_on_Si": 0.71, "share_of_its_oxygens_on_Hf": 0.14}, "Ti": {"effective_coordination_number": 4.61, "oxygen_bond_angstrom": 1.895, "share_of_its_oxygens_on_Si": 0.17, "share_of_its_oxygens_on_Hf": 0.7}}, "Si_O_Si_bridges": 42, "oxygens_on_one_Si": 12, "O_O_bonds": 0}, "structure_from_the_learned_potentials": {"cell_angstrom": [10.5, 10.5, 29.0], "elements": "O O Si O O O O O O O Si O O O Si Si O O Si Si O O Si Si O O Si O Si Si O Si Si Si Si Si O Si Si O Si O Si O O O O O Si O O O O O O Si O O O O O O O Si O O Si O O O O O O Hf Hf Hf O O O Hf O O O O O Hf O O O Hf Hf Hf O O O Hf O O O O O Hf O O O O O O O Hf O O O O Hf O Hf O O Hf Hf O O O Hf O O O O O Hf O Hf Hf Hf Hf O Hf O O O Hf O Hf Te Ti Ti Ti O Ti O O Ti O Te Ti O O O O O O O O O O O O", "tags": "101000101101001011110110100000111000111111111010111100001000001000010111221122212111221111121222212112122121221211111212211122222221111211122221111111111111111111111111", "positions_angstrom": [[8.601, 8.628, 10.038], [10.096, 2.97, 6.01], [2.311, 0.169, 11.146], [10.276, 7.886, 8.133], [8.275, 9.634, 7.489], [0.673, 5.413, 7.251], [10.051, 7.133, 11.792], [6.567, 9.819, 5.344], [1.072, 6.118, 9.656], [1.36, 0.154, 12.462], [7.968, 6.648, 6.358], [5.405, 6.231, 13.627], [10.433, 0.871, 7.554], [6.603, 4.826, 8.351], [8.606, 7.395, 11.12], [10.237, 1.318, 5.999], [4.234, 7.239, 16.369], [8.926, 4.268, 16.525], [5.477, 1.706, 14.472], [1.245, 4.765, 10.558], [8.426, 7.992, 5.503], [2.63, 4.063, 10.016], [5.158, 6.425, 12.053], [3.906, 7.888, 7.909], [5.538, 7.905, 11.492], [9.047, 0.356, 5.375], [1.273, 0.52, 8.385], [5.052, 3.951, 6.529], [8.095, 9.594, 5.877], [8.754, 8.41, 8.441], [7.754, 3.633, 10.323], [4.803, 9.089, 10.723], [3.009, 2.573, 9.537], [2.573, 0.771, 5.845], [4.541, 2.48, 6.98], [5.128, 10.182, 6.01], [3.496, 9.633, 11.499], [10.423, 7.196, 13.376], [8.058, 8.897, 13.506], [7.668, 5.657, 18.434], [6.986, 5.002, 9.947], [5.97, 10.254, 10.526], [2.411, 6.118, 12.889], [5.778, 5.309, 11.004], [1.434, 5.088, 12.14], [2.347, 10.496, 7.281], [6.754, 2.669, 14.829], [4.578, 6.407, 7.76], [9.248, 3.039, 9.903], [10.49, 3.752, 10.699], [8.096, 6.13, 10.306], [7.112, 8.995, 14.766], [7.896, 7.128, 7.928], [5.435, 1.147, 6.692], [3.135, 2.264, 6.184], [9.962, 4.317, 6.972], [5.803, 0.967, 13.031], [4.354, 2.448, 8.586], [2.32, 7.533, 7.67], [6.473, 6.124, 6.001], [8.878, 5.3, 6.248], [1.109, 0.936, 5.164], [4.216, 8.548, 9.332], [0.96, 6.769, 8.145], [9.624, 3.639, 8.419], [4.681, 8.892, 6.895], [5.628, 5.337, 7.152], [1.731, 2.054, 8.714], [3.78, 10.468, 5.086], [8.175, 10.268, 12.57], [0.733, 10.208, 15.365], [1.429, 10.229, 9.805], [5.849, 5.716, 21.904], [7.104, 2.214, 23.485], [6.198, 5.679, 19.857], [6.118, 2.318, 19.744], [8.572, 5.718, 22.09], [5.85, 2.215, 21.903], [5.812, 0.466, 23.86], [3.505, 7.378, 18.37], [5.81, 7.471, 23.859], [9.995, 0.349, 20.19], [2.481, 9.251, 18.25], [5.377, 0.618, 15.674], [0.557, 3.967, 23.852], [9.688, 7.467, 22.378], [5.077, 9.591, 18.019], [9.997, 7.505, 20.203], [4.693, 7.678, 20.09], [3.477, 0.53, 18.625], [8.7, 7.385, 18.633], [7.106, 9.213, 23.485], [7.225, 7.466, 20.124], [3.324, 2.217, 22.099], [5.852, 9.212, 21.902], [9.686, 3.967, 22.377], [0.558, 0.466, 23.852], [7.374, 3.928, 20.149], [8.574, 9.216, 22.091], [4.751, 3.925, 20.256], [9.063, 1.499, 10.32], [4.436, 7.469, 22.39], [6.311, 5.259, 15.992], [8.253, 7.465, 23.908], [2.998, 3.967, 23.912], [2.018, 7.464, 19.982], [5.81, 3.969, 23.86], [3.014, 5.334, 14.188], [8.251, 3.967, 23.904], [1.849, 9.216, 23.485], [1.057, 4.434, 16.111], [0.556, 7.466, 23.852], [7.153, 3.008, 17.93], [9.972, 3.998, 20.189], [3.511, 3.978, 18.5], [1.994, 3.91, 19.966], [0.822, 2.2, 19.723], [0.6, 5.711, 21.896], [3.838, 4.274, 16.43], [1.85, 5.714, 23.484], [7.105, 5.717, 23.485], [2.354, 5.72, 18.266], [4.765, 0.438, 20.254], [7.325, 0.635, 19.628], [9.687, 0.468, 22.379], [3.322, 9.219, 22.099], [2.998, 0.467, 23.914], [3.322, 5.718, 22.098], [0.597, 2.215, 21.897], [8.253, 0.465, 23.907], [4.438, 0.468, 22.39], [10.169, 9.314, 18.13], [6.598, 9.825, 16.504], [0.982, 9.215, 19.784], [6.12, 9.224, 19.786], [4.438, 3.969, 22.388], [4.824, 5.676, 18.466], [2.578, 3.577, 15.062], [2.209, 2.144, 18.142], [0.599, 9.212, 21.897], [8.57, 2.216, 22.091], [1.851, 2.216, 23.484], [2.996, 7.467, 23.912], [0.965, 5.707, 19.783], [0.241, 0.768, 13.902], [4.708, 5.852, 15.396], [8.838, 0.451, 18.526], [10.321, 5.641, 16.184], [8.195, 0.467, 16.785], [7.216, 3.752, 16.235], [10.115, 5.69, 18.256], [7.747, 7.712, 12.462], [8.722, 4.047, 18.698], [1.539, 7.4, 13.377], [7.075, 0.974, 11.538], [10.414, 8.662, 16.295], [3.084, 1.574, 10.831], [0.994, 7.327, 16.318], [9.645, 8.573, 13.993], [3.548, 6.45, 11.823], [1.236, 2.242, 14.351], [10.0, 5.991, 14.343], [7.538, 9.048, 18.264], [9.656, 2.168, 18.455], [4.089, 2.494, 14.333], [2.029, 0.495, 20.074], [4.709, 2.198, 18.323], [8.995, 7.536, 16.565]]}, "structure_after_r2SCAN": {"cell_angstrom": [10.5, 10.5, 29.0], "elements": "O O Si O O O O O O O Si O O O Si Si O O Si Si O O Si Si O O Si O Si Si O Si Si Si Si Si O Si Si O Si O Si O O O O O Si O O O O O O Si O O O O O O O Si O O Si O O O O O O Hf Hf Hf O O O Hf O O O O O Hf O O O Hf Hf Hf O O O Hf O O O O O Hf O O O O O O O Hf O O O O Hf O Hf O O Hf Hf O O O Hf O O O O O Hf O Hf Hf Hf Hf O Hf O O O Hf O Hf Te Ti Ti Ti O Ti O O Ti O Te Ti O O O O O O O O O O O O", "tags": "101000101101001011110110100000111000111111111010111100001000001000010111221122212111221111121222212112122121221211111212211122222221111211122221111111111111111111111111", "positions_angstrom": [[8.543, 8.69, 10.005], [10.096, 2.97, 6.01], [2.378, 0.189, 11.112], [10.276, 7.886, 8.133], [8.275, 9.634, 7.489], [0.673, 5.413, 7.251], [10.163, 7.335, 11.616], [6.567, 9.819, 5.344], [1.104, 6.145, 9.644], [1.395, 0.262, 12.395], [7.968, 6.648, 6.358], [5.565, 6.415, 13.444], [10.433, 0.871, 7.554], [6.603, 4.826, 8.351], [8.65, 7.464, 11.08], [10.237, 1.318, 5.999], [4.474, 7.637, 16.072], [9.219, 4.695, 16.269], [5.73, 2.102, 14.231], [1.318, 4.822, 10.556], [8.426, 7.992, 5.503], [2.668, 4.086, 9.995], [5.266, 6.535, 11.884], [3.906, 7.888, 7.909], [5.717, 7.979, 11.289], [9.047, 0.356, 5.375], [1.273, 0.52, 8.385], [5.052, 3.951, 6.529], [8.095, 9.594, 5.877], [8.754, 8.41, 8.441], [7.839, 3.674, 10.324], [4.849, 9.158, 10.642], [3.012, 2.587, 9.522], [2.573, 0.771, 5.845], [4.541, 2.48, 6.98], [5.128, 10.182, 6.01], [3.577, 9.675, 11.504], [10.6, 7.493, 13.168], [8.214, 9.084, 13.357], [8.015, 6.113, 18.151], [7.063, 5.03, 9.916], [5.953, 10.347, 10.389], [2.54, 6.348, 12.729], [5.834, 5.34, 10.925], [1.561, 5.235, 12.104], [2.347, 10.496, 7.281], [7.01, 3.085, 14.507], [4.578, 6.407, 7.76], [9.339, 3.095, 9.922], [10.556, 3.826, 10.727], [8.174, 6.158, 10.306], [7.301, 9.26, 14.631], [7.896, 7.128, 7.928], [5.435, 1.147, 6.692], [3.135, 2.264, 6.184], [9.962, 4.317, 6.972], [6.007, 1.248, 12.852], [4.354, 2.448, 8.586], [2.32, 7.533, 7.67], [6.473, 6.124, 6.001], [8.878, 5.3, 6.248], [1.109, 0.936, 5.164], [4.16, 8.591, 9.312], [0.96, 6.769, 8.145], [9.624, 3.639, 8.419], [4.681, 8.892, 6.895], [5.628, 5.337, 7.152], [1.726, 2.062, 8.714], [3.78, 10.468, 5.086], [8.228, 10.378, 12.344], [0.847, 10.664, 15.139], [1.483, 10.224, 9.791], [6.268, 6.176, 21.594], [7.523, 2.674, 23.175], [6.548, 6.137, 19.545], [6.487, 2.765, 19.442], [8.991, 6.178, 21.78], [6.269, 2.675, 21.593], [6.231, 0.925, 23.55], [3.855, 7.825, 18.084], [6.229, 7.931, 23.55], [10.386, 0.805, 19.863], [2.825, 9.7, 17.939], [5.669, 1.07, 15.484], [0.976, 4.427, 23.542], [10.107, 7.926, 22.068], [5.413, 9.984, 17.752], [10.396, 7.961, 19.9], [5.086, 8.102, 19.796], [3.835, 0.972, 18.323], [9.054, 7.831, 18.375], [7.525, 9.673, 23.175], [7.608, 7.916, 19.85], [3.743, 2.677, 21.789], [6.271, 9.671, 21.592], [10.105, 4.426, 22.067], [0.977, 0.926, 23.542], [7.756, 4.37, 19.849], [8.993, 9.675, 21.781], [5.147, 4.393, 19.95], [9.217, 1.554, 10.331], [4.855, 7.929, 22.08], [6.604, 5.652, 15.774], [8.672, 7.924, 23.598], [3.417, 4.426, 23.602], [2.4, 7.916, 19.676], [6.229, 4.429, 23.55], [3.176, 5.663, 14.054], [8.67, 4.426, 23.594], [2.268, 9.675, 23.175], [1.327, 4.752, 15.932], [0.975, 7.926, 23.542], [7.463, 3.449, 17.634], [10.354, 4.442, 19.873], [3.866, 4.419, 18.234], [2.368, 4.343, 19.672], [1.179, 2.648, 19.398], [1.019, 6.17, 21.586], [4.136, 4.61, 16.174], [2.269, 6.174, 23.174], [7.524, 6.176, 23.175], [2.697, 6.164, 17.964], [5.156, 0.882, 19.946], [7.7, 1.094, 19.302], [10.106, 0.927, 22.069], [3.741, 9.679, 21.789], [3.416, 0.927, 23.604], [3.741, 6.178, 21.788], [1.016, 2.674, 21.587], [8.672, 0.925, 23.597], [4.857, 0.927, 22.081], [10.511, 9.736, 17.828], [6.902, 10.267, 16.27], [1.358, 9.667, 19.466], [6.493, 9.665, 19.5], [4.857, 4.429, 22.078], [5.169, 6.124, 18.15], [2.8, 3.874, 14.869], [2.542, 2.579, 17.798], [1.018, 9.672, 21.587], [8.989, 2.675, 21.781], [2.27, 2.676, 23.174], [3.415, 7.926, 23.603], [1.336, 6.151, 19.479], [0.347, 1.185, 13.676], [4.936, 6.17, 15.216], [9.202, 0.9, 18.198], [10.635, 6.018, 15.958], [8.532, 0.896, 16.463], [7.518, 4.152, 15.927], [10.447, 6.126, 17.981], [7.877, 7.782, 12.47], [9.056, 4.499, 18.399], [1.709, 7.688, 13.102], [7.146, 1.074, 11.298], [10.682, 9.045, 16.008], [3.126, 1.602, 10.809], [1.284, 7.715, 16.002], [9.836, 8.869, 13.779], [3.664, 6.603, 11.63], [1.484, 2.578, 14.006], [10.22, 6.288, 14.145], [7.9, 9.495, 17.986], [10.005, 2.617, 18.134], [4.329, 2.861, 14.077], [2.413, 0.957, 19.767], [5.047, 2.644, 18.054], [9.286, 7.926, 16.305]]}, "run_times": ["melt and quench of 2 cells with the learned potential PET-MAD, 64 runs (168 atoms): 2,744 to 5,994 s each on 4 vCPUs (AMD EPYC, Intel Xeon).", "r²SCAN relaxation, 128 runs (168 atoms): 97 to 1,153 s each on 16 vCPUs (AMD EPYC, Intel Xeon).", "HSE06 single point, 4 runs (168 atoms): 422 to 689 s each on 16 vCPUs (AMD EPYC, Intel Xeon)."]}